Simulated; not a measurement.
{"formula": "Mg2B", "space_group": "P-3m1", "property": "surface energy and work function", "of": {"face": "(0 0 0 1)", "terminations": ["Mg, with Mg at 2.59 Å, Mg at 5.20 Å and 2 B at 6.85 Å beneath it as cut", "Mg, with 2 B at 1.65 Å beneath it as cut"]}, "method": {"name": "r²SCAN on a slab", "program": "dft", "known_error": "In our r²SCAN tests, work functions were 0.2 eV too low on average and up to 0.7 (37 faces of 16 crystals), and five elements' mean surface energies within 21% of measurement; compounds' are untested."}, "notes": ["The surface stress is rough: in our test on one face of a metal, it went from 0.8 to 1.9 N/m with the mesh and the thickness.", "The cut breaks 35.1 Mg–Mg (3.18 Å) bonds per nm², for the two new faces together.", "The slab's two sides differ, so its energy and stress are their means, and any pair of numbers is in the order of the terminations.", "The slab is bare and stoichiometric. A learned potential (PET-OMat) chose its cut and starting positions, from which r²SCAN relaxed it, with its middle held. A reconstruction may have been missed, and no other thickness was tried."], "values": {"mean_surface_energy_J_per_m2": 0.74, "work_function_eV": [3.91, 4.25], "mean_tensile_surface_stress_averaged_over_directions_N_per_m": 1.2, "outer_atoms_move_out_from_slab_middle_A": [{"Mg": 0.06}, {"Mg": 0.01}]}, "structure": {"cell": {"a": 3.142, "c": 11.108}, "sites": [["Mg", "2c", 0, 0, 0.1482], ["Mg", "2d", "1/3", "2/3", 0.3836], ["B", "2d", "1/3", "2/3", 0.0014]], "relaxed_in": "r²SCAN", "starting_structure": "a calculated one from the Alexandria database", "slab": {"atoms": 6, "thickness_A": 11.1, "surface_cell": {"a": 3.14, "b": 3.14, "gamma": 120.0}}}, "ground_state": {"method": "r²SCAN", "program": "dft", "energy_above_hull_meV_per_atom": 22, "magnetic_order": "none"}, "notes_on_the_results": {"notes": ["Another cut of this face gives 0.67 J/m²."]}, "run_times": {"this_property": ["The learned potential PET-OMat, first guess at the structure, which DFT may not use (6 atoms): 13 s on 4 vCPUs (AMD EPYC).", "The learned potential PET-OMat, screening and relaxations of candidate slabs, 3 runs (at most 112 atoms): from 47 s (1 face) to 2.3 min (13 faces) on 16 vCPUs (AMD EPYC), summing to 4.0 min.", "r²SCAN relaxation in a fixed cell, 2 runs (6 atoms, 144 k-points, cell with vacuum): 8 s (3 steps) and 10 s (4 steps) on 4 vCPUs (Intel Xeon).", "r²SCAN relaxation in a fixed cell, 3 runs (30 atoms, 48 k-points, cell with vacuum): from 34 s (6 steps) to 69 s (5 steps) on 16 vCPUs, summing to 2.7 min.", "r²SCAN single point, 5 runs (6 atoms): from 5 s (324 k-points, cell with vacuum) to 58 s (2,250 k-points) on 4 vCPUs, summing to 2.2 min.", "r²SCAN single point, 3 runs (30 atoms, 90 k-points, cell with vacuum): 13 to 40 s each on 16 vCPUs, summing to 87 s.", "Together these used 2.3 vCPU-hours.", "These runs were for 5 cuts of its faces together."]}}